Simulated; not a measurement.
{"material": "amorphous Ge₂₇S₂₈Te₂₄Se₂₁", "family": "infrared chalcogenide glasses", "design": {"base": "Ge", "second": "Te", "second_percent": 24, "third": "S", "third_percent": 28, "fourth": "Se", "fourth_percent": 21}, "nominal_atomic_percent": {"Ge": 27.0, "S": 28.0, "Se": 21.0, "Te": 24.0}, "method": "One cell of this glass, which learned potentials quenched from the melt and DFT then relaxed. One cell's values scatter about the glass's. The melts were cooled under a load, which was chosen to bring six trial glasses near their measured densities. So fast a quench leaves more disorder than a real glass has, and the composition may really crystallise or unmix. VASP then calculated the cells in r²SCAN+rVV10 at one k-point, without spin. A cell counts as relaxed if no force is over 0.15 eV/Å. A learned potential proposes how the ions follow a strain or a field, and directions in which it slides are pinned. That can leave one cell's modulus a fifth too high. The moduli are Voigt's averages, an upper bound. Neighbours are counted within 0.4 Å of the sum of their covalent radii but not across four-membered rings, and their means are over the atoms. The mean bond length averages each kind of bond's median. The formation energy is from the elements' crystals and molecules, whose runs had their own cutoff and k-meshes, with no correction. The electrons' responses are plain r²SCAN's. The spectrum is of independent electrons on a finer mesh, with the empty bands raised by HSE06's shift. Tauc's line is fitted where α is 100,000 to 400,000 per cm. The index is at 1550 nm, from that spectrum alone. The index leaves out the defects' absorption, below the Tauc gap or under 0.25 eV in r²SCAN. A nearly gapless cell's index can be a fifth from the others'.", "check_against_measurements": {"summary": "Against measurements on chalcogenide films and glasses, this method's mean error, and its root-mean-square error in a change, were: density 3% low and 4% (32 cases, and 1 with no value); Young's modulus 14% low and 20% (32 cases); index 7% high and 11% (18 cases); dielectric constant κ 4% high and 24% (8 cases, and 2 with no value); Tauc gap 22% low and 29% (27 cases). Over amorphous materials of all sorts, they were 1% high and 2% for 50 bond lengths, and 1% high and 13% for 53 coordination numbers. Between like materials the Tauc gap did no better than predicting no change. There were too few cases to judge dielectric constant κ. No formation energy or thermal conductivity was compared.", "properties": {"density": {"bar": "met", "least_change_taken_as_resolved": "10%"}, "Young's modulus": {"bar": "missed, with an error in a change of 20%, against a bar of 13% and 44% for predicting no change", "least_change_taken_as_resolved": "22%"}, "refractive index": {"bar": "missed, with an error in a change of 11%, against a bar of 3.5% and 22% for predicting no change", "least_change_taken_as_resolved": "13%"}, "mean bond length": {"bar": "missed, with an error in a change of 2.7% among films, against a bar of 2% and 22% for predicting no change", "least_change_taken_as_resolved": "4%"}, "mean coordination number": {"bar": "missed, with an error in a change of 13% (15% among films), against a bar of 10% and 69% for predicting no change", "least_change_taken_as_resolved": "17%"}}, "failed": {"Tauc gap, between like materials": "an error in a change of 29%, against a bar of 9% and 24% for predicting no change"}}, "atoms_in_the_cell": {"Ge": 27, "S": 28, "Se": 21, "Te": 24}, "density_g_per_cm3": 4.135, "youngs_modulus_gpa": 19.286, "mean_coordination": 2.6, "mean_bond_length_angstrom": 2.412, "formation_energy_ev_per_atom": -0.156, "refractive_index": 2.857, "tauc_gap_ev": 0.993, "bulk_modulus_gpa": 14.883, "shear_modulus_gpa": 7.51, "hse06_gap_between_levels_at_gamma_ev": 0.782, "failures": ["It gave no response to a field. The electrons didn't reach self-consistency."], "structure_from_the_learned_potential": {"cubic_cell_side_angstrom": 14.429, "positions_angstrom": {"Ge": [[8.725, 1.893, 0.455], [11.364, 5.097, 8.238], [0.958, 0.918, 4.137], [5.509, 1.844, 4.233], [4.654, 2.621, 10.219], [9.83, 2.957, 5.18], [9.178, 14.349, 7.052], [4.239, 12.015, 0.254], [13.183, 5.989, 13.586], [13.48, 6.674, 10.287], [4.917, 10.579, 3.746], [12.198, 3.544, 11.232], [6.029, 8.457, 9.665], [12.57, 13.923, 8.118], [2.648, 3.823, 4.324], [6.476, 9.604, 13.072], [1.198, 12.888, 13.101], [1.893, 14.201, 1.653], [7.142, 1.807, 11.47], [4.165, 5.879, 11.321], [3.569, 7.287, 13.86], [5.006, 6.722, 4.271], [12.187, 0.461, 5.902], [5.802, 13.578, 5.566], [0.82, 5.915, 1.317], [14.159, 0.292, 11.284], [6.935, 4.397, 2.457]], "S": [[1.654, 0.542, 12.41], [8.612, 2.014, 6.96], [5.185, 5.817, 2.237], [10.354, 13.795, 5.234], [3.844, 2.579, 2.913], [5.714, 10.17, 11.058], [2.217, 7.646, 1.16], [2.425, 13.725, 3.75], [5.133, 8.691, 0.17], [3.826, 8.636, 4.21], [10.947, 3.231, 9.416], [13.763, 13.932, 4.68], [5.143, 2.255, 12.375], [14.106, 4.513, 10.613], [11.355, 6.838, 9.637], [6.215, 6.458, 10.661], [1.512, 2.412, 5.688], [0.692, 1.643, 2.025], [3.871, 0.756, 9.264], [0.438, 12.764, 0.759], [3.43, 11.087, 2.112], [6.884, 3.574, 4.546], [4.351, 5.232, 13.469], [4.419, 11.803, 5.608], [13.962, 12.501, 11.674], [6.948, 7.149, 5.216], [4.812, 1.068, 6.192], [12.147, 2.634, 5.663]], "Se": [[13.034, 6.797, 1.363], [0.707, 4.827, 3.417], [10.404, 13.976, 9.129], [7.276, 13.959, 10.755], [6.525, 11.802, 14.063], [9.039, 2.573, 12.614], [6.503, 2.534, 1.017], [9.004, 13.962, 0.742], [11.191, 4.913, 12.921], [3.886, 14.377, 0.369], [2.734, 7.717, 11.668], [14.32, 0.837, 9.006], [3.11, 4.354, 9.857], [13.6, 7.929, 12.269], [7.347, 12.844, 7.196], [12.42, 1.466, 12.377], [6.547, 14.285, 3.431], [3.762, 5.322, 5.791], [6.86, 3.13, 9.524], [2.838, 11.2, 12.907], [0.698, 4.624, 13.779]], "Te": [[11.037, 9.493, 3.775], [4.193, 8.699, 7.85], [10.672, 2.702, 1.943], [13.629, 10.528, 3.649], [13.734, 5.204, 6.965], [11.391, 14.334, 1.601], [1.324, 11.7, 7.017], [11.385, 11.076, 0.253], [11.24, 10.409, 10.785], [0.255, 8.18, 4.538], [8.055, 8.121, 3.207], [9.584, 5.425, 6.443], [8.646, 8.224, 12.693], [9.955, 8.607, 0.618], [12.139, 7.119, 5.162], [8.327, 8.292, 8.476], [10.007, 12.133, 12.612], [9.204, 5.416, 1.914], [13.149, 11.378, 7.796], [4.781, 13.46, 10.685], [0.53, 7.372, 8.297], [9.393, 10.802, 8.826], [7.447, 10.855, 3.511], [2.36, 10.284, 9.193]]}}, "structure_relaxed_by_dft": {"cubic_cell_side_angstrom": 14.492, "positions_angstrom": {"Ge": [[8.874, 1.997, 0.35], [11.412, 4.994, 8.294], [1.06, 0.997, 4.138], [5.495, 1.852, 4.312], [4.578, 2.507, 10.288], [9.782, 2.866, 5.076], [9.266, 14.365, 7.031], [4.217, 12.078, 0.219], [13.229, 6.09, 13.627], [13.531, 6.624, 10.31], [4.956, 10.628, 3.661], [12.194, 3.566, 11.349], [6.063, 8.426, 9.664], [12.644, 14.093, 8.094], [2.691, 3.929, 4.3], [6.468, 9.648, 13.1], [1.164, 12.976, 13.158], [1.928, 14.278, 1.645], [7.168, 1.864, 11.471], [4.178, 5.816, 11.315], [3.607, 7.279, 13.854], [5.026, 6.806, 4.26], [12.305, 0.536, 5.845], [5.895, 13.604, 5.528], [0.828, 5.99, 1.301], [14.166, 0.348, 11.373], [7.035, 4.404, 2.654]], "S": [[1.612, 0.585, 12.504], [8.802, 1.987, 7.067], [5.308, 5.835, 2.259], [10.492, 13.852, 5.211], [3.902, 2.651, 2.92], [5.719, 10.143, 11.055], [2.311, 7.648, 1.136], [2.51, 13.836, 3.743], [5.093, 8.767, 0.13], [3.832, 8.701, 4.176], [10.964, 3.172, 9.524], [13.976, 14.044, 4.757], [5.17, 2.235, 12.439], [14.136, 4.473, 10.736], [11.395, 6.761, 9.663], [6.225, 6.391, 10.595], [1.584, 2.503, 5.686], [0.731, 1.668, 2.012], [3.897, 0.551, 9.399], [0.459, 12.819, 0.785], [3.397, 11.164, 2.081], [6.808, 3.608, 4.75], [4.419, 5.232, 13.483], [4.529, 11.805, 5.576], [13.968, 12.613, 11.735], [6.979, 7.264, 5.188], [4.811, 0.964, 6.233], [12.209, 2.687, 5.548]], "Se": [[13.132, 6.977, 1.325], [0.723, 4.943, 3.415], [10.507, 13.878, 9.085], [7.403, 14.065, 10.825], [6.48, 11.899, 13.972], [9.002, 2.811, 12.585], [6.684, 2.642, 1.081], [8.985, 14.097, 0.591], [11.211, 5.033, 12.979], [3.892, 14.452, 0.318], [2.743, 7.668, 11.664], [14.359, 0.91, 9.083], [3.024, 4.248, 9.956], [13.666, 7.983, 12.233], [7.455, 12.825, 7.139], [12.43, 1.496, 12.504], [6.62, 14.445, 3.427], [3.731, 5.467, 5.784], [6.732, 3.046, 9.462], [2.817, 11.306, 12.898], [0.658, 4.688, 13.834]], "Te": [[10.536, 9.334, 4.425], [4.225, 8.704, 7.855], [10.996, 2.616, 1.63], [12.987, 10.696, 4.753], [13.801, 5.049, 7.056], [11.44, 14.234, 1.358], [1.626, 11.929, 7.179], [11.446, 11.273, 0.082], [11.284, 10.393, 10.746], [14.491, 8.461, 4.713], [8.029, 8.064, 3.073], [9.646, 5.333, 6.449], [8.679, 8.293, 12.824], [10.032, 8.753, 0.62], [12.057, 6.958, 5.328], [8.374, 8.215, 8.495], [9.943, 12.141, 12.504], [9.361, 5.448, 2.507], [13.472, 11.533, 7.862], [4.909, 13.516, 10.952], [0.542, 7.242, 8.321], [9.54, 10.687, 8.673], [7.404, 10.981, 3.178], [2.432, 10.272, 9.271]]}}, "run_times": ["melt and quench on a learned NEP in LAMMPS, and an anneal on PET-MAD-S 1.6, 6 runs (100 atoms): 1,032 to 1,595 s each on 4 vCPUs (AMD EPYC).", "r²SCAN+rVV10 relaxation in VASP, 6 runs (100 atoms): 429 to 2,620 s each on 16 vCPUs (AMD EPYC, Intel Xeon).", "r²SCAN response to a field in VASP, 3 runs (100 atoms): 2,627 to 3,498 s each on 16 vCPUs (AMD EPYC).", "r²SCAN+rVV10 force constants in VASP, 3 runs (100 atoms): 672 to 1,426 s each on 16 vCPUs (AMD EPYC).", "r²SCAN+rVV10 elastic constants in VASP, 6 runs (100 atoms): 1,003 to 1,670 s each on 16 vCPUs (AMD EPYC).", "HSE06 levels in VASP, 4 runs (100 atoms): 185 to 414 s each on 16 vCPUs (AMD EPYC).", "r²SCAN optical spectrum in VASP, 4 runs (100 atoms): 540 to 724 s each on 16 vCPUs (AMD EPYC).", "r²SCAN response to a field in VASP, with no result: 8,017 s on 16 vCPUs (AMD EPYC)."]}